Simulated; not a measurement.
{"formula": "BaZn2(PO4)2", "space_group": "R-3", "property": "band gap", "method": {"name": "HSE06, without phonons or spin–orbit coupling, but for the values that name the coupling", "program": "dft"}, "structure": {"cell": {"a": 4.861, "c": 23.201}, "sites": [["Ba", "3a", 0, 0, 0], ["Zn", "6c", 0, 0, 0.172], ["P", "6c", 0, 0, 0.4255], ["O", "6c", 0, 0, 0.3603], ["O", "18f", 0.013, 0.3093, 0.5525]], "relaxed_in": "r²SCAN", "starting_structure": "a calculated one from the Open Quantum Materials Database"}, "values": {"band_gap_eV": 6.13, "gap_type": "direct", "valence_top_at": "Γ", "conduction_bottom_at": "Γ", "least_direct_gap_eV": 6.13, "band_gap_with_spin_orbit_eV": 6.12}, "ground_state": {"method": "r²SCAN", "program": "dft", "energy_above_hull_meV_per_atom": 25, "band_gap_eV": 4.87, "magnetic_order": "none"}, "notes_on_the_results": {"notes": ["The gap with spin–orbit coupling is HSE06's, less the 0.01 eV that the coupling takes from the gap in r²SCAN on this structure.", "The remaining notes are on the crystal's structure and ground state.", "The crystal lies 25 meV per atom above another structure of this formula, a measured one (COD 8104456) in space group P2_1/c."], "on_the_method": {"known_error": "In our tests on 19 crystals other than halides to which it gave over 6 eV, HSE06 missed the measured gap, mostly an edge of absorption, by 0.65 eV on average, and was usually too narrow."}}, "run_times": {"this_property": ["HSE06 single point with band energies (13 atoms, 32 k-points, bands at 1 k-point): 12 s on 16 vCPUs (AMD EPYC).", "r²SCAN+SOC single point with band energies (13 atoms, 64 k-points, with a search for the band edges over many further k-points): 14 s on 16 vCPUs (AMD EPYC).", "Together these used 6.9 vCPU-minutes.", "Of these, the runs added for a study of the band edges with spin–orbit coupling (methods run: r²SCAN+SOC) used 3.7 vCPU-minutes.", "A calculation may also rest on runs that weren't added for it."]}}